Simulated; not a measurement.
{"formula": "KAl(CO3)2", "space_group": "R-3", "property": "band gap", "method": {"name": "HSE06, without phonons or spin–orbit coupling, but for the values that name the coupling", "program": "dft"}, "notes": ["Coordinates of k are in the reciprocal axes of the conventional cell."], "structure": {"cell": {"a": 4.702, "c": 17.836}, "sites": [["K", "3a", 0, 0, 0], ["Al", "3b", 0, 0, 0.5], ["C", "6c", 0, 0, 0.2261], ["O", "18f", 0.0339, 0.4325, 0.8949]], "relaxed_in": "r²SCAN", "starting_structure": "a guess, made by putting other elements into another crystal's structure, and relaxing or resizing it with learned potentials"}, "values": {"band_gap_eV": 6.78, "gap_type": "indirect", "valence_top_at": "zone-boundary point k = (0, 0.5, 1)", "conduction_bottom_at": "zone-boundary point k = (0, 0, 1.5)", "least_direct_gap_eV": 7.15, "least_direct_gap_at": "zone-boundary point k = (0, 0, 1.5)", "band_gap_with_spin_orbit_eV": 6.78}, "ground_state": {"method": "r²SCAN", "program": "dft", "energy_above_hull_meV_per_atom": 0, "band_gap_eV": 5.46, "magnetic_order": "none"}, "notes_on_the_results": {"notes": ["Spin–orbit coupling doesn't change the gap in r²SCAN on this structure, and so is taken not to change HSE06's."], "on_the_method": {"known_error": "In our tests on 19 crystals other than halides to which it gave over 6 eV, HSE06 missed the measured gap, mostly an edge of absorption, by 0.65 eV on average, and was usually too narrow."}}, "run_times": {"this_property": ["HSE06 single point with band energies (10 atoms, 50 k-points, bands at 2 k-points): 8 s on 16 vCPUs (Intel Xeon).", "r²SCAN+SOC single point with band energies (10 atoms, 81 k-points, with a search for the band edges over many further k-points): 8 s on 16 vCPUs (Intel Xeon).", "Together these used 4.3 vCPU-minutes.", "Of these, the runs added for a study of the band edges with spin–orbit coupling (methods run: r²SCAN+SOC) used 2.1 vCPU-minutes.", "A calculation may also rest on runs that weren't added for it."]}}